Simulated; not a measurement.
{"material": "amorphous SiO₂/largely crystalline HfO₂ with an oxide layer of 50% Ba and 50% Po", "family": "dipole layers between amorphous silica and largely crystalline hafnia", "design": {"dopant": "Ba", "codopant": "Po", "share": 50}, "added_cations_1e14_per_cm2": {"Ba": 3.63, "Po": 3.63}, "method": "Learned potentials made this structure. NEP89 quenched the two films, and PET-MAD relaxed them, and then, with every mass set to 25 u, melted the middle of the stack at 5000 K, held it at 3200 K for 4.5 ps, cooled it to 1400 K in 9 ps and then to 100 K, and relaxed it. r²SCAN at 500 eV (PAW, Γ point, dipole correction) then relaxed it for up to 12 steps, towards 0.12 eV/Å. Atoms tagged 0 stayed where the potentials put them, and those tagged 2 moved as one body. The undoped stacks' and crystalline oxides' values were calculated beforehand in the DFT code, with the same PAW files. A threshold shift is the vacuum step of a blank, which is the same stack with a layer of HfO₂, less this stack's.", "check_against_measurements": "This method missed its check: for six elements, differences between mean shifts were 0.32 V off, where 0.25 was allowed and predicting no change gives 0.44. That supports a large change's direction, and not its size. The other quantities are unchecked. No measured shift was compared for Ba. No measured shift was compared for Po.", "limits": "There is no silicon channel, gate metal or fixed charge, and the layer was put at the interface by hand. The potentials have no explicit long-range electrostatics. PET-MAD's energies favour large dipoles more than r²SCAN's do, so it probably exaggerates differences between layers. The slab's free faces can set its gap. The melt's height is fixed by an assumed volume for each oxide, which the added thickness mostly repeats.", "note": "This is one small glass. Its step scatters from glass to glass by 0.6 to 1.2 V, depending on the layer, so only the mean of many is a prediction. A state's shares are as the DFT code divides it among the atoms, and another division would give other shares.", "zero_of_the_shifts": "The blank only adds HfO₂ to HfO₂, which should shift nothing, yet its vacuum step lies 0.26 ± 0.05 V from that of the stack with no layer, for an unknown cause. So the zero of these shifts is unsure by about that much, and those from the blank were mostly more negative than the measured ones.", "threshold_shift_of_all_cells_V": {"mean": -1.152, "standard_error": 0.073, "cells": 127, "mean_from_the_stack_with_no_layer": -0.888}, "r2SCAN": {"vacuum_step_hafnia_less_silica_eV": 0.444, "slab_gap_eV": 3.0, "highest_filled_state_shares": {"O": 0.93, "Si": 0.0, "Hf": 0.04, "Ba": 0.03, "Po": 0.0}, "lowest_empty_state_shares": {"O": 0.5, "Si": 0.02, "Hf": 0.02, "Ba": 0.01, "Po": 0.45}, "threshold_shift_V": -2.221, "largest_force_left_eV_per_angstrom": 1.297, "dopants": {"Ba": {"effective_coordination_number": 5.61, "oxygen_bond_angstrom": 2.678, "share_of_its_oxygens_on_Si": 0.74, "share_of_its_oxygens_on_Hf": 0.39}, "Po": {"effective_coordination_number": 4.1, "oxygen_bond_angstrom": 2.115, "share_of_its_oxygens_on_Si": 0.71, "share_of_its_oxygens_on_Hf": 0.14}}, "Si_O_Si_bridges": 38, "oxygens_on_one_Si": 21, "O_O_bonds": 0}, "structure_from_the_learned_potentials": {"cell_angstrom": [10.5, 10.5, 30.0], "elements": "O O Si O Si Si Si O O O O Si O O O O O O O Si O Si O Si O Si Si O O Si O Si O O O O O Si O O Si O Si Si O O Si O O O O Si Si O O O Si O Si O O O O O O O O Si O Si Si O O O O O Hf O O Hf Hf Hf O O Hf O O O O O Hf O O Hf Hf Hf Hf O O O O O Hf O Hf O O O Hf O O O O O O O Hf Hf Hf Hf Hf O Hf Hf O O O O O O Hf O O Hf O O O Hf O O Hf O O O O O O Ba O Po Ba O Ba Po Ba Po O O Po O O O O O", "tags": "10101110010010010110101010010010010000111011101000000100111001110110001011212111111121122221121212111121122121122222111111212111111121111221111111111111111111111111", "positions_angstrom": [[3.434, 1.382, 10.011], [4.858, 1.587, 7.605], [4.833, 6.646, 9.5], [4.294, 5.002, 6.684], [8.659, 4.778, 15.474], [2.902, 2.29, 11.454], [3.738, 0.296, 18.589], [9.667, 4.363, 6.088], [8.791, 8.791, 8.231], [6.663, 8.975, 13.115], [9.619, 6.216, 7.751], [8.195, 3.984, 6.709], [3.76, 7.389, 13.695], [8.882, 0.385, 5.137], [7.023, 5.058, 6.352], [2.156, 3.523, 12.481], [2.601, 3.229, 5.872], [2.43, 9.635, 14.261], [7.478, 2.512, 10.344], [2.325, 1.642, 5.973], [8.023, 4.514, 14.0], [7.65, 1.052, 5.982], [3.812, 5.768, 10.36], [9.894, 7.629, 8.488], [0.018, 6.442, 12.674], [5.708, 5.776, 6.94], [1.197, 8.036, 6.212], [10.163, 9.011, 12.059], [0.794, 8.129, 7.809], [0.125, 5.529, 6.657], [5.859, 7.391, 10.549], [8.999, 10.402, 8.237], [2.305, 1.253, 7.576], [2.951, 1.673, 14.962], [0.942, 1.291, 5.23], [7.701, 0.554, 7.534], [5.988, 5.991, 8.528], [3.509, 1.893, 8.483], [8.162, 7.185, 11.78], [3.431, 8.037, 16.245], [2.753, 8.071, 14.759], [0.524, 9.231, 5.359], [6.889, 6.342, 11.327], [2.255, 0.705, 13.904], [10.19, 5.311, 15.156], [8.339, 3.732, 8.305], [10.381, 6.755, 14.327], [3.242, 3.494, 8.492], [4.696, 9.592, 7.049], [5.389, 7.23, 6.279], [7.774, 2.646, 5.93], [4.857, 0.524, 6.347], [4.173, 8.086, 6.956], [7.448, 5.129, 10.42], [3.883, 7.493, 8.45], [3.593, 0.827, 5.364], [8.288, 3.865, 9.909], [3.253, 4.136, 16.379], [9.748, 7.524, 11.692], [1.544, 5.079, 7.317], [6.196, 0.616, 5.449], [9.758, 3.868, 10.562], [4.297, 3.252, 11.495], [10.185, 7.395, 10.065], [0.556, 6.672, 5.591], [9.258, 0.516, 9.702], [7.631, 5.663, 16.368], [10.387, 0.167, 5.717], [2.803, 8.039, 6.096], [2.924, 4.26, 7.087], [8.142, 1.104, 10.788], [10.269, 0.291, 7.327], [5.167, 2.688, 21.59], [8.66, 0.816, 22.07], [6.224, 4.44, 23.04], [3.34, 0.933, 20.078], [1.949, 6.186, 24.016], [5.15, 6.19, 21.646], [2.485, 9.713, 18.427], [1.644, 6.164, 20.273], [7.038, 6.237, 18.315], [4.422, 2.63, 15.926], [3.226, 4.448, 20.345], [8.633, 7.934, 22.051], [9.634, 0.937, 23.794], [7.88, 2.643, 20.586], [8.946, 1.397, 12.156], [6.223, 0.939, 23.047], [8.42, 2.687, 24.141], [3.279, 7.938, 23.978], [7.112, 6.192, 22.421], [5.051, 5.957, 18.677], [10.133, 9.698, 19.405], [1.95, 9.683, 24.02], [4.192, 7.935, 22.113], [7.113, 2.688, 22.422], [1.606, 2.712, 20.334], [8.418, 6.181, 24.137], [7.616, 6.275, 20.335], [5.892, 7.812, 17.502], [10.105, 2.671, 19.295], [7.699, 9.694, 20.34], [9.636, 4.438, 23.782], [6.98, 0.001, 10.776], [7.341, 2.775, 17.408], [3.275, 0.935, 23.968], [0.198, 2.679, 23.078], [0.698, 0.942, 20.786], [7.113, 9.689, 22.425], [8.621, 4.548, 22.059], [0.69, 4.407, 20.876], [8.418, 9.683, 24.147], [0.197, 6.185, 23.081], [0.197, 9.683, 23.09], [6.222, 7.939, 23.048], [0.91, 4.432, 24.854], [4.223, 4.441, 22.149], [4.226, 0.941, 22.133], [3.708, 4.46, 18.328], [9.198, 4.352, 20.107], [3.937, 7.792, 18.196], [7.874, 4.338, 18.537], [9.635, 7.938, 23.79], [9.239, 7.95, 20.078], [3.277, 4.439, 23.966], [2.657, 6.214, 22.152], [0.706, 1.208, 13.782], [2.656, 9.729, 22.122], [0.735, 7.927, 20.806], [8.232, 7.921, 18.309], [6.99, 9.549, 18.012], [5.15, 9.691, 21.632], [0.909, 0.938, 24.863], [9.115, 0.938, 20.062], [10.116, 6.137, 19.474], [5.428, 3.373, 17.69], [2.481, 6.184, 18.402], [1.948, 2.684, 24.014], [0.908, 7.932, 24.862], [7.839, 1.062, 18.299], [1.586, 9.676, 20.283], [4.995, 9.76, 18.681], [2.223, 3.016, 18.521], [2.7, 2.614, 22.15], [3.005, 0.905, 12.429], [9.099, 7.63, 14.602], [7.209, 9.838, 16.181], [1.285, 9.96, 10.439], [5.961, 5.614, 12.47], [6.508, 3.138, 13.378], [6.224, 7.397, 14.938], [8.907, 3.341, 16.223], [0.949, 2.906, 16.406], [3.805, 5.134, 12.422], [8.892, 10.094, 14.256], [0.048, 2.96, 12.324], [5.823, 1.066, 13.333], [6.486, 2.524, 15.429], [5.446, 10.046, 12.086], [3.973, 1.238, 17.341], [1.236, 1.997, 10.938], [1.296, 7.352, 14.826], [3.28, 7.922, 20.213], [4.779, 3.923, 14.138]]}, "structure_after_r2SCAN": {"cell_angstrom": [10.5, 10.5, 30.0], "elements": "O O Si O Si Si Si O O O O Si O O O O O O O Si O Si O Si O Si Si O O Si O Si O O O O O Si O O Si O Si Si O O Si O O O O Si Si O O O Si O Si O O O O O O O O Si O Si Si O O O O O Hf O O Hf Hf Hf O O Hf O O O O O Hf O O Hf Hf Hf Hf O O O O O Hf O Hf O O O Hf O O O O O O O Hf Hf Hf Hf Hf O Hf Hf O O O O O O Hf O O Hf O O O Hf O O Hf O O O O O O Ba O Po Ba O Ba Po Ba Po O O Po O O O O O", "tags": "10101110010010010110101010010010010000111011101000000100111001110110001011212111111121122221121212111121122121122222111111212111111121111221111111111111111111111111", "positions_angstrom": [[3.474, 1.355, 9.996], [4.858, 1.587, 7.605], [4.888, 6.686, 9.52], [4.294, 5.002, 6.684], [9.041, 4.587, 15.221], [2.988, 2.238, 11.448], [4.302, 0.07, 18.484], [9.667, 4.363, 6.088], [8.791, 8.791, 8.231], [7.135, 9.312, 13.226], [9.619, 6.216, 7.751], [8.195, 3.984, 6.709], [4.217, 8.089, 13.535], [8.882, 0.385, 5.137], [7.023, 5.058, 6.352], [2.305, 3.516, 12.431], [2.601, 3.229, 5.872], [2.384, 9.74, 14.487], [7.607, 2.63, 10.418], [2.325, 1.642, 5.973], [8.43, 4.27, 13.736], [7.65, 1.052, 5.982], [3.926, 5.819, 10.454], [9.894, 7.629, 8.488], [0.252, 6.487, 12.546], [5.708, 5.776, 6.94], [1.197, 8.036, 6.212], [10.306, 9.06, 12.022], [0.794, 8.129, 7.809], [0.125, 5.529, 6.657], [5.986, 7.436, 10.511], [8.999, 10.402, 8.237], [2.305, 1.253, 7.576], [3.079, 1.784, 14.991], [0.942, 1.291, 5.23], [7.701, 0.554, 7.534], [5.988, 5.991, 8.528], [3.509, 1.893, 8.483], [8.277, 7.219, 11.874], [3.877, 7.943, 16.131], [3.117, 8.232, 14.729], [0.524, 9.231, 5.359], [7.043, 6.396, 11.278], [2.363, 0.795, 13.969], [10.547, 5.235, 14.904], [8.339, 3.732, 8.305], [10.835, 6.735, 14.204], [3.242, 3.494, 8.492], [4.696, 9.592, 7.049], [5.389, 7.23, 6.279], [7.774, 2.646, 5.93], [4.857, 0.524, 6.347], [4.173, 8.086, 6.956], [7.664, 5.286, 10.296], [3.883, 7.493, 8.45], [3.593, 0.827, 5.364], [8.424, 3.934, 9.897], [3.962, 4.01, 16.321], [9.859, 7.573, 11.692], [1.544, 5.079, 7.317], [6.196, 0.616, 5.449], [9.894, 3.89, 10.532], [4.427, 3.172, 11.408], [10.193, 7.424, 10.052], [0.556, 6.672, 5.591], [9.227, 0.508, 9.714], [8.045, 5.48, 16.126], [10.387, 0.167, 5.717], [2.803, 8.039, 6.096], [2.924, 4.26, 7.087], [8.169, 1.152, 10.831], [10.269, 0.291, 7.327], [5.812, 2.503, 21.46], [9.283, 0.639, 21.941], [6.862, 4.256, 22.92], [3.936, 0.755, 19.942], [2.587, 6.002, 23.897], [5.802, 6.003, 21.521], [3.083, 9.452, 18.36], [2.284, 5.969, 20.175], [7.65, 6.06, 18.175], [4.847, 2.337, 15.82], [3.843, 4.264, 20.252], [9.268, 7.751, 21.916], [10.272, 0.753, 23.674], [8.517, 2.481, 20.443], [9.046, 1.444, 12.173], [6.861, 0.755, 22.927], [9.058, 2.503, 24.021], [3.917, 7.754, 23.858], [7.75, 6.008, 22.302], [5.707, 5.723, 18.566], [10.758, 9.511, 19.296], [2.588, 9.499, 23.9], [4.842, 7.746, 22.012], [7.751, 2.504, 22.302], [2.241, 2.528, 20.23], [9.056, 5.998, 24.017], [8.273, 6.075, 20.182], [6.444, 7.639, 17.421], [10.749, 2.518, 19.148], [8.318, 9.514, 20.19], [10.274, 4.254, 23.662], [6.885, 0.24, 10.907], [7.903, 2.578, 17.323], [3.913, 0.751, 23.848], [0.836, 2.495, 22.958], [1.303, 0.77, 20.681], [7.751, 9.505, 22.305], [9.253, 4.371, 21.938], [1.299, 4.23, 20.766], [9.056, 9.499, 24.027], [0.835, 6.001, 22.961], [0.835, 9.499, 22.97], [6.86, 7.755, 22.928], [1.548, 4.248, 24.734], [4.873, 4.256, 22.055], [4.871, 0.757, 22.028], [4.405, 4.215, 18.286], [9.818, 4.188, 19.991], [4.477, 7.58, 18.081], [8.52, 4.164, 18.343], [10.273, 7.754, 23.67], [9.866, 7.753, 19.938], [3.915, 4.255, 23.846], [3.308, 6.031, 22.037], [0.843, 1.342, 13.752], [3.3, 9.536, 22.0], [1.345, 7.724, 20.706], [8.827, 7.744, 18.154], [7.55, 9.38, 17.997], [5.79, 9.504, 21.513], [1.547, 0.754, 24.744], [9.754, 0.775, 19.945], [10.768, 5.949, 19.301], [5.977, 2.982, 17.657], [3.106, 5.949, 18.279], [2.586, 2.5, 23.895], [1.546, 7.748, 24.742], [8.497, 0.885, 18.178], [2.182, 9.488, 20.215], [5.583, 9.584, 18.612], [2.888, 2.795, 18.411], [3.344, 2.425, 22.033], [3.072, 0.884, 12.46], [9.672, 7.704, 14.635], [7.65, 9.755, 16.154], [1.398, 9.939, 10.389], [6.159, 5.614, 12.39], [6.823, 2.876, 13.36], [6.722, 7.459, 14.872], [9.366, 3.164, 15.96], [1.437, 3.402, 16.489], [4.1, 4.95, 12.421], [9.378, 10.162, 14.382], [0.166, 2.963, 12.289], [5.53, 1.119, 13.597], [6.94, 2.385, 15.344], [5.528, 9.955, 12.353], [4.478, 0.893, 17.134], [1.319, 1.978, 10.914], [1.89, 7.131, 14.561], [3.915, 7.684, 20.09], [5.158, 3.833, 14.024]]}, "run_times": ["melt and quench of 2 cells with the learned potential PET-MAD, 64 runs (164 atoms): 2,503 to 6,316 s each on 4 vCPUs (AMD EPYC, Intel Xeon).", "r²SCAN relaxation, 127 runs (164 atoms): 469 to 2,619 s each on 16 vCPUs (AMD EPYC, Intel Xeon).", "HSE06 single point, 4 runs (164 atoms): 750 to 1,124 s each on 16 vCPUs (AMD EPYC, Intel Xeon)."]}